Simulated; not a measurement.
{"formula": "K2SnHCl5", "space_group": "Cmc2_1", "property": "orbital make-up of the electronic states", "method": {"name": "r²SCAN+rVV10, with Löwdin's projections of the states", "program": "our DFT code", "known_error": "In our tests on 61 crystals, our DFT code and VASP agreed within 0.05 eV on a centre and 1 point on a share nine times in ten, but another choice of orbitals often changes a share by 10 to 60% of itself, and typically moves a centre by 0.1 eV, or by 0.3 for an early metal's d and 0.7 for a metal's p."}, "notes": ["Our DFT code projects the states on free atoms' orbitals, made orthogonal by Löwdin's method, and our own script averages over energy, so counts and shares are approximate.", "A shell's centre is the mean energy of the middle 80% of its filled states, over all its element's atoms, and its marks are the means around their 10% and 90% points. Its count includes its share of the bonds, so a formally empty shell has one too.", "Energies are from the valence-band top, and states are counted down to −12 eV, or −17 for K 3p, Sn 5s, Sn 5p and Cl 3p. A shell may have gaps between its marks, so its centre is a mean and needn't be a level. Weight in a distant band can pull a mark far out, and the centre too.", "The shares of the highest filled and the lowest empty state are means over any states that are degenerate with them. Those within 0.3 eV can differ, since a flatter band nearby can outweigh that state.", "The rest of the states lies in shells that aren't named, such as most elements' outer s, or in no orbital, as between the atoms. Most metals' empty p shells aren't projected on, so their neighbours' counts and shares take in part of that weight.", "These states are calculated without spin–orbit coupling, which would split Sn 5p.", "The remaining notes are on the crystal's structure and ground state.", "The gap of a halide in r²SCAN+rVV10 is typically 25 to 35% too narrow, by our tests."], "values": {"filled_shells": {"K 3p": {"electrons_per_atom": 6.0, "centre_eV": -12.66, "lower_mark_eV": -12.7, "upper_mark_eV": -12.6}, "Sn 5s": {"electrons_per_atom": 2.0, "centre_eV": -4.54, "lower_mark_eV": -7.0, "upper_mark_eV": -0.2}, "Sn 5p": {"electrons_per_atom": 1.3, "centre_eV": null, "lower_mark_eV": null, "upper_mark_eV": -2.8}, "H 1s": {"electrons_per_atom": 0.4, "centre_eV": -7.0, "lower_mark_eV": -7.0, "upper_mark_eV": -6.5}, "Cl 3p": {"electrons_per_atom": 5.6, "centre_eV": -2.66, "lower_mark_eV": -4.9, "upper_mark_eV": -1.5}}, "shares_within_0.3_eV_of_the_valence_band_top_percent": {"Cl 3p": 66, "Sn 5s": 31, "the rest": 2}, "shares_within_0.3_eV_of_the_conduction_band_bottom_percent": {"Sn 5p": 76, "Cl 3p": 10, "the rest": 14}, "shares_of_the_highest_filled_state_percent": {"Cl 3p": 67, "Sn 5s": 31, "the rest": 1}, "shares_of_the_lowest_empty_state_percent": {"Sn 5p": 76, "Cl 3p": 7, "the rest": 17}}, "structure": {"cell": {"a": 4.267, "b": 17.708, "c": 12.309}, "sites": [["K", "4a", 0, 0.1227, 0], ["K", "4a", 0, 0.1344, 0.3374], ["Sn", "4a", 0, 0.1745, 0.6656], ["H", "4a", 0, 0.4827, 0.3044], ["Cl", "4a", 0, 0.0187, 0.6713], ["Cl", "4a", 0, 0.3084, 0.0099], ["Cl", "4a", 0, 0.3154, 0.3238], ["Cl", "4a", 0, 0.3339, 0.6671], ["Cl", "4a", 0, 0.4948, 0.9053]], "relaxed_in": "r²SCAN+rVV10", "starting_structure": "a calculated one from the Alexandria database"}, "ground_state": {"method": "r²SCAN+rVV10", "program": "our DFT code", "energy_above_hull_meV_per_atom": 64, "magnetic_order": "none"}, "notes_on_the_results": {"notes": ["Part of Sn 5p lies far down, among the s bands, which pull its lower mark down to −14.7 eV, and can pull its centre too, which comes out at −4.86 eV, so neither is given as a value.", "The highest energy at which K 3p holds most of the states is −12.54 eV, and the next band begins 5.50 eV above that."]}, "run_times": {"this_property": ["Our DFT code, r²SCAN+rVV10 single point with density of states (18 atoms, 108 k-points, 980-point k-mesh for the density of states): 3.3 min on 16 vCPUs (Intel Xeon)."]}}